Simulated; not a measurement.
{"formula": "Ba2TeS", "space_group": "Pmmn", "property": "spin–orbit splittings at the band edges", "method": {"name": "r²SCAN with spin–orbit coupling", "program": "dft", "known_error": "In our tests on 11 semiconductors with no atom heavier than tellurium, r²SCAN's split-off energies were typically 5% under the measured ones (in Carrier and Wei, arXiv:cond-mat/0403409), while its gaps are usually too narrow, and its spin splittings have had only one test against measurement (Sakano et al., arXiv:1205.3005)."}, "notes": ["The bands, and so the gap, were made self-consistent with spin–orbit coupling, with no atom moved.", "The crystal has an inversion, which with time reversal keeps every level twofold, so no band's spins are split.", "Coordinates of k are in the reciprocal axes of the conventional cell.", "The remaining notes are on the crystal's structure and ground state.", "The gap in r²SCAN+rVV10 is typically 20 to 30% too narrow, by our tests.", "With spin–orbit coupling a gap in r²SCAN+rVV10 is usually too narrow, so it needn't be nearer the real one than the gap without."], "caution": "The crystal's structure or ground state is in some doubt; see the notes after the results.", "values": {"r²SCAN_gap_without_the_coupling_eV": 1.92, "r²SCAN_gap_with_the_coupling_eV": 1.74, "valence_top_at": "Γ", "conduction_bottom_at": "zone-boundary point k = (0.5, 0, 0)", "valence_spin_splitting_meV": 0, "valence_spin_splitting_coefficient_α_eV_Å": 0, "conduction_spin_splitting_meV": 0, "conduction_spin_splitting_coefficient_α_eV_Å": 0}, "structure": {"origin_choice": 2, "cell": {"a": 4.695, "b": 6.762, "c": 9.523}, "sites": [["Ba", "2a", 0.25, 0.25, 0.1067], ["Ba", "2a", 0.25, 0.25, 0.6462], ["Te", "2b", 0.25, 0.75, 0.6264], ["S", "2b", 0.25, 0.75, 0.1186]], "relaxed_in": "r²SCAN+rVV10", "starting_structure": "a calculated one from the Open Quantum Materials Database"}, "ground_state": {"method": "r²SCAN+rVV10", "program": "dft", "energy_above_hull_meV_per_atom": 40, "magnetic_order": "none"}, "notes_on_the_results": {"notes": ["Without the coupling, neither edge is a threefold level that lies clear of the other bands, so no split-off energy is given.", "The remaining notes are on the crystal's structure and ground state.", "Another structure of this formula, one from Alexandria in space group R-3m, lies 9 meV per atom below the crystal."]}, "run_times": {"this_property": ["r²SCAN single point, 2 runs (8 atoms): 8 s (36 k-points) and 13 s (120 k-points) on 4 vCPUs (AMD EPYC).", "r²SCAN single point with band energies, 2 runs (8 atoms, 36 k-points): 11 s (bands at 18 k-points) and 23 s (bands at 72 k-points) on 4 vCPUs (AMD EPYC).", "r²SCAN+SOC single point with band energies (8 atoms, 36 k-points, with a search for the band edges over many further k-points): 10 s on 16 vCPUs (AMD EPYC).", "Together these used 6.3 vCPU-minutes."]}}